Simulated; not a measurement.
{"title": "A matched pair for the selective deposition of SiO₂: Si(NCO)₄, with SiMe₃(NMe₂) as the inhibitor, on Cu(111) and on SiOCH", "precursor": "Si(NCO)₄ [tetrakis(isocyanato)silane]", "inhibitor": "SiMe₃(NMe₂) [(dimethylamino)trimethylsilane]", "co-reactant": "H₂O [water]", "series": ["Selective deposition: each precursor, after SiMe₃(NMe₂) [(dimethylamino)trimethylsilane], on two surfaces. The first is bare Cu(111), and the second is methylated amorphous SiO₂ (a model of SiOCH), with 2.8 Si–CH₃ and 1.4 OH per nm²"], "method": "Plane-wave PAW DFT, on periodic slabs. Learned potentials quenched any glass and proposed the poses and paths, and r²SCAN+rVV10 refined the lowest, so it gives the structures, bond lengths and charges. The other functionals' energies are single points on those structures, with hybrids only where the slab has a gap. A lower pose or path may exist, and only a few sorts of first reaction were searched. On a layer those were up to three sorts at what is left of the surface, and one attack on the inhibitor.", "known_errors": "Such calculations failed our test of whether they predict a measured selectivity. A kinetic rule, which we fixed beforehand, turned their energies into a call of growth on one surface, on the other, or with no selectivity. It was right for 22 of 50 published cases (44%), where always saying “no selectivity” is right for 25. Of the 25 selective cases it got 6 and had 3 backwards, and it called 9 of the other 25 selective. Where all the functionals agreed it was right for 19 of 38. On 24 further cases it got 11, as does that same guess. This tests the slabs, the energies and that rule together, and says nothing of any one energy's accuracy. The simpler comparisons of rates that are given here weren't tested themselves, and neither they nor the methods' agreement should be read as a forecast of whether or where a film grows. Each surface is one small, ideal patch, which is taken to stay as it is. A rate is that of the most reactive site that was found, however scarce, so a face with few such sites can seem as reactive as one with many. Steps, grain boundaries, dirt, later reactions, the precursor's decomposition in the gas and the growth of nuclei are left out, so a ratio of first steps' rates isn't a film's selectivity. This method's transition states missed our check against measurements: r²SCAN+rVV10 put 18 of 19, mostly of small molecules on silicon and metals, lower against the gas than experiments do, and was off by 0.38 eV on average (76% of their mean size, or 3.7 decades in a rate at 250 °C), and rev-vdW-DF2 by 0.30 eV (59%). A second check judged r²SCAN+rVV10's mean errors by pass marks that we fixed beforehand. Its measurements are mostly of small molecules, and its desorptions mostly of weakly bound ones, near 200 K. The 55 free-energy barriers to desorption from metals were 22% off, mostly too high, which passes, but is no better than guessing one value for all (rev-vdW-DF2 was 30% off, mostly too low, and misses). Without Au and Ag r²SCAN+rVV10's error is 32%, which would miss. The 31 on bare oxides and graphite were 18% off, which passes (rev-vdW-DF2 was 29% off, and misses). The 20 prefactors of desorption were 1.5 decades off, mostly too high, which only just passes, but is no better than guessing one value for all. The 16 free-energy barriers to a first reaction on metals were 26% off, mostly too low, which misses (rev-vdW-DF2 was 26% off, mostly too low, and misses). The 14 free-energy barriers to a layer's decomposition on metals were 51% off, mostly too high, which misses, and is no better than guessing one value for all (rev-vdW-DF2 was 50% off, and misses). The worst was four times too high, in a perfect layer that left its fragments no free site, and 3 more layers gave no value. The 10 chances that a precursor reacts at a collision were 4.2 decades off, too high in 8, which misses, and is no better than guessing one value for all (rev-vdW-DF2 was 4.0 decades off, too high in 8, and misses). About half of those references are our estimates from the dose that saturates a face, whereas the calculation is for its best site. The 12 chances that H₂ or CH₄ reacts at a collision with a metal were 1.6 decades off, too high in 12, which passes (rev-vdW-DF2 was 1.0 decades off, too high in 10, and passes). The 43 full layers' densities were 27% off, which misses. On metals the outcome was right for 42 of 43 molecules that react on heating, and 18 of 27 that leave whole, which misses. Another 5 of its slowest cases hadn't ended. No rate was checked for a precursor of Mo, Ru or Hf, on a native oxide, or for any precursor on a layer. The SiOCH slab may not be in its lowest form. ", "definitions": "Energies are electronic ones, in eV, with no zero-point term. A binding energy, a top and a reaction energy count from the surface and the molecule apart, and are negative where they lie lower. A reaction's top is its highest saddle, or what stands in for one, and its products may lie higher still. Its barrier is that top above the whole molecule's bound state, as it's given. No barrier was searched between that state and the gas or a path's start, so the desorption barrier is taken as the binding's size. A reaction's values are those of the site where its path was followed, and its product may lie lower at another. A table of the fastest reaction's rates takes each method's own fastest at each temperature. But on a layer each reaction's way in from the gas was followed too, and gives the top where it's the harder step. A layer's loss counts from the intact layer, with any co-reactant apart. It's that of one of the better-held molecules, so a weaker one may go sooner, and the last ones later. A method that has no value for it is given r²SCAN+rVV10's in the fates. Those and the uptakes are a freshly dosed layer's, before any co-reactant. A star marks what is bound to the surface, and ·H a molecule or ligand that has taken up a hydrogen.", "rates": {"about": "Rates are by transition-state theory, from each named method's energies on r²SCAN+rVV10's structures, with a value for each temperature. The spread is the range of the methods' logarithms. rev-vdW-DF2 and optB88-vdW are close kin, so their agreement shows little. Gases are ideal, with their translation, rigid rotation, symmetry number and spin. Calculated vibrations are r²SCAN+rVV10's harmonic ones, of the whole molecule and of the surface's light atoms that it engages. A small imaginary one counts as real, and any under 50 cm⁻¹ is raised to that. Estimated vibrations come from a rule of ours, which turns a gas's rigid motions into soft vibrations and is fitted to calculated ones, so their prefactors are only typical ones. On 919 calculated states, most of them outside that fit, it misses the free energy's thermal part by 12% on average (about 13-fold in a rate at 280 °C), and by far more with bulky ligands, so it's shifted to match a like calculated state where there is one. For a bulky precursor that is bonded or reacting on an insulator's layer, that shift instead comes from fits of ours to how tightly its structure is held, made on about 4,000 calculated states. With each face left out in turn, they miss those states' thermal part by 5% on average (about threefold in a rate at 250 °C). They're less sure in the most crowded states, and at a top that is no saddle. Every site is taken to cover 0.2 nm², to match the calculated one, to ignore its neighbours and to trap each molecule that strikes it while it's empty. Desorption follows from that by detailed balance. “At once” marks a constant over kT/h, about 10¹³ s⁻¹, where this theory fails and no spread is given. A reaction's rate is how fast an unreacted site is converted for good, if that were its only reaction. A product can fall back until its by-product leaves, or until a further step uses it up, which is assumed to take a second. Only the time that a site spends unreacted is counted, so a rate can exceed that step's. A layer's group that leaves as a molecule counts as lost only once it's in the gas. An H atom that splits off an arriving molecule on a metal is assumed not to return. The rate includes the wait for a molecule, so it can't exceed the collisions, and methods that all reach that limit may still differ on the barrier. Tunnelling, other conformers and a weakly bound molecule's free gliding are left out, so the spread isn't the whole error. These are single steps on an ideal face, and not rates of growth.", "celsius": [150, 250, 350], "pressures_Pa": {"precursor": 10, "inhibitor": 100, "co-reactant": 100}}, "surfaces": {"Cu(111)": {"is": "bare Cu(111)", "work_function_eV": {"r²SCAN+rVV10": 4.93}}, "SiOCH": {"is": "methylated amorphous SiO₂ (a model of SiOCH), with 2.8 Si–CH₃ and 1.4 OH per nm²", "note": "This is one patch of 1.5 nm² of one glass, whose sites differ from each other and from other patches'. It has strained small rings, and hollows about 5 Å deep. Its methyls are all on top, where a real low-k film also has them inside, and often pores.", "slab's_band_edges_from_the_vacuum_eV": {"r²SCAN+rVV10": {"highest_filled": -7.73, "lowest_empty": -1.43}, "HSE06-D3(BJ)": {"highest_filled": -8.57, "lowest_empty": -1.24}}}}, "precursor_on_the_clean_surfaces": {"Cu(111)": {"cell": "0.88 nm², 64 atoms before the gas, 4×4 k-points and 540 eV", "whole_molecule": {"held_by": "no bond or hydrogen bond, going by distances", "shortest_distances_Å": {"its N to the face's Cu": 3.08}, "bader_charge_of_the_bound_molecule_e": -0.1, "binding_energy_eV": {"r²SCAN+rVV10": -0.8, "rev-vdW-DF2": -0.54, "optB88-vdW": -0.74, "spread": "0.26 eV (32%)"}, "vibrations": "calculated", "desorption": {"log10_prefactor_per_second_at_250_C": 17.4, "log10_rate_constant_per_second": {"r²SCAN+rVV10": [9.0, 10.7, 11.7], "rev-vdW-DF2": [12.2, "at once", "at once"], "optB88-vdW": [9.7, 11.2, 12.2], "spread": [3.2, null, null]}}}, "fastest_reaction_by_r²SCAN+rVV10_at_250_C": {"equation": "Si(NCO)₄ → Si(NCO)₃* + NCO*", "doubts": ["Some of these results are doubtful; see the notes after them."], "sort": "scission of its Si–NCO bond", "lengths_at_its_top_Å": {"Si–N, parting": 1.81}, "bader_charge_of_the_gas's_atoms_at_its_end_e": -0.8, "barrier_eV": {"r²SCAN+rVV10": 1.08, "rev-vdW-DF2": 1.13, "optB88-vdW": 1.21, "spread": "0.13 eV (12%)"}, "top_eV": {"r²SCAN+rVV10": 0.28, "rev-vdW-DF2": 0.59, "optB88-vdW": 0.46, "spread": "0.31 eV (111%)"}, "reaction_energy_eV": {"r²SCAN+rVV10": -1.02, "rev-vdW-DF2": -0.45, "optB88-vdW": -0.56, "spread": "0.57 eV (56%)"}, "vibrations": "calculated", "log10_prefactor_per_second_at_250_C": 11.4, "notes_on_the_results": {"doubts": ["Its saddle is DFT's version of a proposed path's top, and wasn't joined to the reactants and the product, so a higher one may lie on the way."]}}, "log10_rate_of_the_fastest_reaction_per_site_per_second": {"r²SCAN+rVV10": [-5.7, -5.2, -6.4], "rev-vdW-DF2": [-9.7, -10.3, -11.0], "optB88-vdW": [-8.3, -9.2, -10.0], "spread": [4.0, 5.1, 4.6]}}, "SiOCH": {"cell": "1.45 nm², 109 atoms before the gas, 1×1 k-points and 540 eV", "whole_molecule": {"held_by": "1 hydrogen bond between its O and the face's H", "shortest_distances_Å": {"its O to the face's H": 2.24}, "bader_charge_of_the_bound_molecule_e": -0.02, "binding_energy_eV": {"r²SCAN+rVV10": -0.93, "rev-vdW-DF2": -0.71, "optB88-vdW": -1.06, "HSE06-D3(BJ)": -0.95, "ωB97M-V": -0.98, "spread": "0.35 eV (38%)"}, "vibrations": "calculated", "desorption": {"log10_prefactor_per_second_at_250_C": 19.5, "log10_rate_constant_per_second": {"r²SCAN+rVV10": [9.7, 11.6, 12.8], "rev-vdW-DF2": [12.4, "at once", "at once"], "optB88-vdW": [8.2, 10.3, 11.8], "HSE06-D3(BJ)": [9.5, 11.4, 12.7], "ωB97M-V": [9.1, 11.1, 12.4], "spread": [4.2, null, null]}}}, "fastest_reaction_by_r²SCAN+rVV10_at_250_C": {"equation": "O–H* + Si(NCO)₄ → O–Si(NCO)₃* + HNCO", "sort": "exchange of its NCO with the face's O–H", "lengths_at_its_top_Å": {"O–H, parting": 1.08, "Si–N, parting": 2.07, "H–N, forming": 1.44, "Si–O, forming": 1.76}, "barrier_eV": {"r²SCAN+rVV10": 1.47, "rev-vdW-DF2": 1.3, "optB88-vdW": 1.44, "HSE06-D3(BJ)": 1.42, "ωB97M-V": 1.58, "spread": "0.28 eV (19%)"}, "top_eV": {"r²SCAN+rVV10": 0.54, "rev-vdW-DF2": 0.6, "optB88-vdW": 0.38, "HSE06-D3(BJ)": 0.47, "ωB97M-V": 0.6, "spread": "0.22 eV (41%)"}, "reaction_energy_with_the_by_product_in_the_gas_eV": {"r²SCAN+rVV10": -0.72, "rev-vdW-DF2": -0.66, "optB88-vdW": -0.85, "HSE06-D3(BJ)": -0.8, "ωB97M-V": -0.74, "spread": "0.19 eV (26%)"}, "the_same_with_the_product_settled_to_a_lower_form_which_the_rates_do_not_use_eV": {"r²SCAN+rVV10": -0.85, "rev-vdW-DF2": -0.75, "optB88-vdW": -0.98, "HSE06-D3(BJ)": -0.93, "ωB97M-V": -0.88, "spread": "0.23 eV (27%)"}, "desorption_barrier_of_the_by_product_eV": {"r²SCAN+rVV10": 0.47, "rev-vdW-DF2": 0.42, "optB88-vdW": 0.56, "HSE06-D3(BJ)": 0.48, "ωB97M-V": 0.49, "spread": "0.14 eV (30%)"}, "vibrations": "calculated", "log10_prefactor_per_second_at_250_C": 12.8}, "log10_rate_of_the_fastest_reaction_per_site_per_second": {"r²SCAN+rVV10": [-9.0, -7.8, -7.0], "rev-vdW-DF2": [-9.6, -8.3, -7.4], "optB88-vdW": [-7.1, -6.3, -5.7], "HSE06-D3(BJ)": [-8.1, -7.1, -6.4], "ωB97M-V": [-9.6, -8.3, -7.4], "spread": [2.5, 2.0, 1.7]}, "other_reactions": [{"equation": "Si(NCO)₄ → SiC₄N₄O₄(CH₃)*, with what it took from the face in brackets", "r²SCAN+rVV10": {"top_eV": 1.88, "reaction_energy_eV": -1.2}}]}}, "inhibitor_on_the_clean_surfaces": {"Cu(111)": {"cell": "0.88 nm², 64 atoms before the gas, 4×4 k-points and 510 eV", "whole_molecule": {"held_by": "no bond or hydrogen bond, going by distances", "shortest_distances_Å": {"its N to the face's Cu": 2.36}, "its_most_stretched_bond": "Si–N, by 4%", "bader_charge_of_the_bound_molecule_e": 0.0, "binding_energy_eV": {"r²SCAN+rVV10": -0.93, "rev-vdW-DF2": -0.66, "optB88-vdW": -0.81, "spread": "0.27 eV (29%)"}, "vibrations": "calculated", "desorption": {"log10_prefactor_per_second_at_250_C": 18.0, "log10_rate_constant_per_second": {"r²SCAN+rVV10": [7.8, 9.7, 11.0], "rev-vdW-DF2": [11.0, 12.4, "at once"], "optB88-vdW": [9.2, 10.9, 12.0], "spread": [3.2, 2.7, null]}}}, "fastest_reaction_by_r²SCAN+rVV10_at_250_C": {"equation": "SiMe₃(NMe₂) → C₅H₁₄NSi* + H*, by C–H scission", "doubts": ["Some of these results are doubtful; see the notes after them."], "sort": "scission of one of its C–H bonds", "lengths_at_its_top_Å": {"C–H, parting": 2.1}, "bader_charge_of_the_gas's_atoms_at_its_end_e": -0.26, "barrier_eV": {"r²SCAN+rVV10": 0.96, "rev-vdW-DF2": 0.87, "optB88-vdW": 0.94, "spread": "0.09 eV (9%)"}, "top_eV": {"r²SCAN+rVV10": 0.03, "rev-vdW-DF2": 0.21, "optB88-vdW": 0.13, "spread": "0.18 eV"}, "reaction_energy_eV": {"r²SCAN+rVV10": -0.37, "rev-vdW-DF2": -0.09, "optB88-vdW": -0.17, "spread": "0.28 eV (76%)"}, "vibrations": "calculated", "log10_prefactor_per_second_at_250_C": 13.2, "notes_on_the_results": {"doubts": ["By r²SCAN+rVV10 at 250 °C its H could return within a second, so its rate holds only if that H is carried off."]}}, "log10_rate_of_the_fastest_reaction_per_site_per_second": {"r²SCAN+rVV10": [0.8, 0.7, 0.7], "rev-vdW-DF2": [-1.3, -1.0, -0.8], "optB88-vdW": [-0.3, -0.2, -0.1], "spread": [2.1, 1.7, 1.5]}, "other_reactions": [{"equation": "SiMe₃(NMe₂) → SiMe₃* + NMe₂*", "r²SCAN+rVV10": {"top_eV": 0.87, "reaction_energy_eV": -0.45}}]}, "SiOCH": {"cell": "1.45 nm², 109 atoms before the gas, 1×1 k-points and 540 eV", "whole_molecule": {"held_by": "1 hydrogen bond between its N and the face's H", "shortest_distances_Å": {"its N to the face's H": 1.68}, "bader_charge_of_the_bound_molecule_e": 0.08, "binding_energy_eV": {"r²SCAN+rVV10": -0.84, "rev-vdW-DF2": -0.79, "optB88-vdW": -0.98, "HSE06-D3(BJ)": -0.88, "ωB97M-V": -0.82, "spread": "0.19 eV (23%)"}, "vibrations": "calculated", "desorption": {"log10_prefactor_per_second_at_250_C": 18.2, "log10_rate_constant_per_second": {"r²SCAN+rVV10": [9.3, 11.0, 12.2], "rev-vdW-DF2": [9.9, 11.5, 12.6], "optB88-vdW": [7.6, 9.7, 11.0], "HSE06-D3(BJ)": [8.8, 10.6, 11.8], "ωB97M-V": [9.5, 11.2, 12.3], "spread": [2.3, 1.8, 1.6]}}}, "fastest_reaction_by_r²SCAN+rVV10_at_250_C": {"equation": "O–H* + SiMe₃(NMe₂) → O–SiMe₃* + HNMe₂", "sort": "exchange of its NMe₂ with the face's O–H", "lengths_at_its_top_Å": {"O–H, parting": 1.65, "H–N, forming": 1.05, "Si–O, forming": 2.31}, "barrier_eV": {"r²SCAN+rVV10": 0.56, "rev-vdW-DF2": 0.52, "optB88-vdW": 0.49, "HSE06-D3(BJ)": 0.58, "ωB97M-V": 0.5, "spread": "0.09 eV (16%)"}, "top_eV": {"r²SCAN+rVV10": -0.28, "rev-vdW-DF2": -0.27, "optB88-vdW": -0.49, "HSE06-D3(BJ)": -0.3, "ωB97M-V": -0.32, "spread": "0.22 eV (79%)"}, "reaction_energy_with_the_by_product_in_the_gas_eV": {"r²SCAN+rVV10": -1.0, "rev-vdW-DF2": -0.93, "optB88-vdW": -1.06, "HSE06-D3(BJ)": -1.07, "ωB97M-V": -1.02, "spread": "0.14 eV (14%)"}, "desorption_barrier_of_the_by_product_eV": {"r²SCAN+rVV10": 0.41, "rev-vdW-DF2": 0.4, "optB88-vdW": 0.57, "HSE06-D3(BJ)": 0.46, "ωB97M-V": 0.45, "spread": "0.17 eV (41%)"}, "vibrations": "calculated", "log10_prefactor_per_second_at_250_C": 11.9}, "log10_rate_of_the_fastest_reaction_per_site_per_second": {"r²SCAN+rVV10": [0.6, 0.3, 0.0], "rev-vdW-DF2": [0.5, 0.2, 0.0], "optB88-vdW": [3.0, 2.2, 1.7], "HSE06-D3(BJ)": [0.8, 0.4, 0.2], "ωB97M-V": [1.1, 0.6, 0.4], "spread": [2.5, 2.0, 1.7]}}}, "inhibitor_layers": {"Cu(111)": {"form": "a layer of SiC₅H₁₄N from SiMe₃(NMe₂), held by C–Cu bonds (SiMe₃(NMe₂) → SiC₅H₁₄N* + ½ H₂)", "height_Å": 6.2, "bonds_to_the_face": {"C–Cu": {"for_each_molecule": 1.5, "mean_Å": 2.17}, "N–Cu": {"for_each_molecule": 0.2, "mean_Å": 2.19}}, "share_of_the_face_hidden_from_above": 0.98, "widest_opening_from_above_Å": 0.5, "widest_opening_with_one_missing_Å": 5.2, "energy_of_adding_the_first_eV": {"r²SCAN+rVV10": -0.1, "rev-vdW-DF2": 0.21, "optB88-vdW": 0.15, "spread": "0.31 eV (310%)"}, "notes_on_the_results": {"doubts": ["By r²SCAN+rVV10 this form wouldn't be taken up in 100 s at 100 Pa and then stay for a second, between 100 and 300 °C, so the layer may not form.", "At 200 °C, with the inhibitor at 100 Pa and what it gives off at 0.1 Pa, this layer's free energy is about 2.2 eV a cell above that of the clean face, by r²SCAN+rVV10 and a lone molecule's thermal terms. So it would fill only with more of the inhibitor, or less of that gas."]}}, "SiOCH": {"form": "a layer of SiC₃H₉ from SiMe₃(NMe₂), held by Si–O bonds, in place of some of the face's H (SiMe₃(NMe₂) + H* → SiC₃H₉* + C₂H₇N)", "doubts": ["Some of these results are doubtful; see the notes after them."], "molecules_in_the_cell": 1, "molecules_per_nm2": 0.7, "height_Å": 3.1, "bonds_to_the_face": {"Si–O": {"for_each_molecule": 1.0, "mean_Å": 1.65}}, "share_of_the_face_hidden_from_above": 0.2, "widest_opening_from_above_Å": 10.4, "face's_protons_left_in_the_cell": {"O–H": 1}, "energy_of_adding_the_first_eV": {"r²SCAN+rVV10": -1.0, "rev-vdW-DF2": -0.94, "optB88-vdW": -1.09, "HSE06-D3(BJ)": -1.1, "ωB97M-V": -1.03, "spread": "0.16 eV (16%)"}, "loss_by_H₂O": {"equation": "C₃H₉Si* + H₂O → C₃H₁₀OSi + H*", "top_eV": {"r²SCAN+rVV10": 1.09, "rev-vdW-DF2": 1.06, "optB88-vdW": 1.05, "HSE06-D3(BJ)": 1.21, "ωB97M-V": 1.15, "spread": "0.16 eV (15%)"}, "reaction_energy_with_the_by_product_in_the_gas_eV": {"r²SCAN+rVV10": 0.47, "rev-vdW-DF2": 0.47, "optB88-vdW": 0.61, "HSE06-D3(BJ)": 0.63, "ωB97M-V": 0.54, "spread": "0.16 eV (34%)"}, "vibrations": "calculated", "log10_rate_per_molecule_per_second": {"r²SCAN+rVV10": [-12.8, -10.2, -8.4], "rev-vdW-DF2": [-12.5, -9.9, -8.2], "optB88-vdW": [-12.2, -9.7, -8.0], "HSE06-D3(BJ)": [-14.2, -11.3, -9.4], "ωB97M-V": [-13.4, -10.7, -8.9], "spread": [2.0, 1.6, 1.4]}}, "notes_on_the_results": {"doubts": ["The layer that we call full hides 20% of the face, not counting the face's own groups, and has an opening 10.4 Å wide. One more molecule can be added, and only our criterion on its energy stops the layer there."]}}}, "precursor_on_a_full_layer": {"Cu(111)": "It wasn't calculated, since this layer isn't shown to stay at any of these temperatures, by any of the methods.", "SiOCH": {"cell": "1.45 nm², with 121 atoms in the slab and its layer, 1×1 k-points and a cutoff of 540 eV", "not_searched": ["The clean face's reaction Si(NCO)₄ → SiC₄N₄O₄(CH₃)*, with what it took from the face in brackets wasn't searched here."], "whole_molecule": {"held_by": "no bond or hydrogen bond, going by distances", "shortest_distances_Å": {"its C to the face's O": 2.86}, "height_of_its_Si_above_the_undisturbed_layer's_highest_heavy_atom_Å": -0.6, "bader_charge_of_the_bound_molecule_e": -0.03, "binding_energy_eV": {"r²SCAN+rVV10": -0.77, "rev-vdW-DF2": -0.65, "optB88-vdW": -0.97, "HSE06-D3(BJ)": -0.85, "ωB97M-V": -0.82, "spread": "0.32 eV (42%)"}, "vibrations": "estimated", "desorption": {"log10_prefactor_per_second_at_250_C": 17.8, "log10_rate_constant_per_second": {"r²SCAN+rVV10": [9.9, 11.4, 12.4], "rev-vdW-DF2": [11.3, 12.6, "at once"], "optB88-vdW": [7.6, 9.5, 10.9], "HSE06-D3(BJ)": [9.0, 10.7, 11.8], "ωB97M-V": [9.4, 11.0, 12.1], "spread": [3.7, 3.1, null]}}}, "fastest_reaction_by_r²SCAN+rVV10_at_250_C": {"equation": "O–H* + Si(NCO)₄ → O–Si(NCO)₃* + HNCO", "sort": "exchange of its NCO with the face's O–H", "lengths_at_its_top_Å": {"O–H, parting": 1.1, "Si–N, parting": 2.13, "H–N, forming": 1.4, "Si–O, forming": 1.76}, "barrier_eV": {"r²SCAN+rVV10": 1.81, "rev-vdW-DF2": 1.76, "optB88-vdW": 1.84, "HSE06-D3(BJ)": 1.91, "ωB97M-V": 1.88, "spread": "0.15 eV (8%)"}, "top_eV": {"r²SCAN+rVV10": 1.04, "rev-vdW-DF2": 1.11, "optB88-vdW": 0.87, "HSE06-D3(BJ)": 1.06, "ωB97M-V": 1.06, "spread": "0.24 eV (23%)"}, "reaction_energy_with_the_by_product_in_the_gas_eV": {"r²SCAN+rVV10": -0.24, "rev-vdW-DF2": -0.12, "optB88-vdW": -0.4, "HSE06-D3(BJ)": -0.26, "ωB97M-V": -0.33, "spread": "0.28 eV (117%)"}, "desorption_barrier_of_the_by_product_eV": {"r²SCAN+rVV10": 0.4, "rev-vdW-DF2": 0.36, "optB88-vdW": 0.46, "HSE06-D3(BJ)": 0.38, "ωB97M-V": 0.38, "spread": "0.10 eV (25%)"}, "vibrations": "estimated", "log10_prefactor_per_second_at_250_C": 10.1}, "log10_rate_of_the_fastest_reaction_per_site_per_second": {"r²SCAN+rVV10": [-15.8, -13.5, -11.9], "rev-vdW-DF2": [-16.7, -14.3, -12.5], "optB88-vdW": [-13.8, -11.9, -10.6], "HSE06-D3(BJ)": [-16.1, -13.8, -12.1], "ωB97M-V": [-16.1, -13.8, -12.1], "spread": [2.9, 2.4, 1.9]}, "other_reactions": [{"equation": "O–[C₃H₉Si]* + Si(NCO)₄ → O–Si(NCO)₃* + [C₃H₉Si]NCO, where the inhibitor's group is in square brackets", "r²SCAN+rVV10": {"top_eV": 1.63, "reaction_energy_with_the_by_product_in_the_gas_eV": -0.43}}]}}, "precursor_on_a_layer_with_one_molecule_missing": {"Cu(111)": "It wasn't calculated, since this layer isn't shown to stay at any of these temperatures, by any of the methods.", "SiOCH": "The cell holds one molecule, so this is the clean surface."}, "comparison": {"about": "These are calculated steps on ideal slabs, and no forecast of whether or where a film grows, even where the methods agree. A rule that we built on such steps called 22 of 50 published cases of selective deposition rightly (44%), where always saying “no selectivity” gets 25. What follows comes from the same states as the rates above. The precursor's uptake is how often an empty site gains it for at least a second. Where the bound molecule stays that long, every collision is assumed to count, less any that a calculated saddle before that state turns back. Otherwise it's the collisions times the chance of its likeliest reaction that leaves its central atom there. It has a range where a product can fall back or carry that atom off, or where the whole molecule, if it ignored its neighbours, would fill most sites but leaves within a second, as the further step that uses that state up takes a second or no time. Where r²SCAN+rVV10 has a by-product leave within that second, its calculated exit is the further step, and gives no range. By our own criterion the inhibitor stays where a lone molecule takes the layer's form within 100 s at 100 Pa, and then can't return to the gas within a second. A form that loses an H to a metal, or an acidic one to a bare metallic nitride's N or a metal's adsorbed O (whose hop to the metal is assumed), stays instead unless it's over 0.2 eV uphill in free energy, with that H adsorbed or gone as H₂ at 0.1 Pa, and always where we lack the H's energy. The layer is then taken to be complete, unless heat removes one of its molecules, or takes one over the top of a scission on a metal (other than a β hydrogen's), within a second, which may only thin it, and the precursor then has no rate. Nor has it where a form that wouldn't last crosses such a top, or loses one of two fragments other than H, sooner than it returns to the gas. Otherwise, where no form stays the surface is taken to be clean, though a few molecules may still break there, and where only another form does, whose layer wasn't calculated, the precursor has no rate. A layer is full by our own cut-off on what a further molecule gains, and a missing molecule's site is as it was before the inhibitor came. Further bonds, cross-links and reactions of a molecule's leftover ligands are left out, and only a few sorts of loss were searched. A form that has given off a by-product is assumed not to return, though on a hydroxylated oxide it might, by taking a neighbouring OH's proton.", "the_inhibitor's_fate": {"Cu(111)": {"r²SCAN+rVV10": ["doesn't stay", "doesn't stay", "doesn't stay"], "rev-vdW-DF2": ["doesn't stay", "doesn't stay", "doesn't stay"], "optB88-vdW": ["doesn't stay", "doesn't stay", "doesn't stay"]}, "SiOCH": {"note": "These leave out its decomposition, which has no calculated rate.", "r²SCAN+rVV10": ["stays", "stays", "stays"], "rev-vdW-DF2": ["stays", "stays", "stays"], "optB88-vdW": ["stays", "stays", "stays"], "HSE06-D3(BJ)": ["stays", "stays", "stays"], "ωB97M-V": ["stays", "stays", "stays"]}}, "log10_of_the_precursor's_uptake_on_Cu(111)_over_that_on_SiOCH": {"without the inhibitor": {"r²SCAN+rVV10": [3.3, 2.6, "0.6 to 2.5"], "rev-vdW-DF2": [-0.1, "-2.0 to 0.3", "-3.5 to 0.4"], "optB88-vdW": [-1.2, "-3.0 to -0.5", "-4.3 to -0.3"], "spread": [4.5, 5.6, 4.9]}}, "at_250_C": {"the inhibitor": "By r²SCAN+rVV10, on Cu(111) the inhibitor doesn't stay, and on SiOCH it stays. On SiOCH one more molecule would still lower the free energy, by about 0.4 eV, so a real layer may be denser, and may block better. On SiOCH the layer that we call full hides only 20% of the face, not counting any groups of the face's own. On SiOCH no rate is given for the layer's loss by heat.", "without the inhibitor": "By r²SCAN+rVV10, on Cu(111) the precursor is taken up by reacting (Si(NCO)₄ → Si(NCO)₃* + NCO*), at about 10^-5 s⁻¹. On Cu(111) part of that reaction's way has no calculated top, so the rate may be too high. On SiOCH the precursor is taken up by reacting (O–H* + Si(NCO)₄ → O–Si(NCO)₃* + HNCO), at about 10^-8 s⁻¹. Its calculated uptake is at least tenfold faster on Cu(111) by r²SCAN+rVV10, but left undecided between the two by rev-vdW-DF2 and optB88-vdW. It's under 10^-4 s⁻¹ on both by all 3 methods."}}, "run_times": {"about": "Measured hours of all the calculations that this pair draws on, most of which other records share. A card is a GPU.", "programs": ["dft", "dft", "PET-MAD-S 1.6.0", "simple-dftd3 1.7"], "r²SCAN+rVV10": {"core_hours": 1035.78}, "rev-vdW-DF2": {"core_hours": 60.62}, "optB88-vdW": {"core_hours": 52.61}, "HSE06-D3(BJ)": {"core_hours": 36.45, "card_hours": 0.08}, "ωB97M-V": {"core_hours": 173.68, "card_hours": 0.16}, "searches, and other runs": {"core_hours": 272.19, "card_hours": 0.12}}}